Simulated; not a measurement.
{"step": "Ni(CH2CHCH2)(Cp)* → Ni(CH2CHCH2)* + (Cp)*", "abbreviations": {"Cp": "cyclopentadienyl, C5H5"}, "face": "NiAl(100)", "about": "Part of a network of reactions for the thermal atomic layer deposition of NiAl on itself. The slab was cut from the crystal at rev-vdW-DF2's lattice (a = 2.881 Å), and is 8.6 Å thick, with its lowest 57% of atoms held and Al outermost. In rev-vdW-DF2 its surface energy is 26% above that of the lowest face that was tried, (110), at chemical potentials midway between those of the film's equilibria with its two neighbouring solids. In rev-vdW-DF2's tests of this slab with Cl, CO and an adatom, a finer k-mesh than the energies' moved an energy of adsorption by up to 0.02 eV (1.4%), a wider cell (where the site was the same) by 0.007 eV (0.4%), and more held layers by 0.03 eV (1.9%), where the percentages are of those energies' mean size.", "method": "Plane-wave PAW DFT in our DFT code. rev-vdW-DF2 made the structures and vibrations, from starts that learned potentials proposed, and r²SCAN+rVV10, optB88-vdW and RPBE are single points on those structures. optB88-vdW is close kin to rev-vdW-DF2, so their agreement shows little, and RPBE has no dispersion, so it binds large fragments too weakly. A star marks what is adsorbed. Each fragment is alone in its cell on a clean face, where a film that grows is crowded and rough. Energies are electronic, with no zero-point energy unless they say so. The slab is Al48Ni36, with its lowest 48 atoms held, in a cell of 1.00 nm² by 25 Å, with a dipole correction. Its k-mesh is 2×2 shifted for structures and 3×3 shifted for energies, which are extrapolated from a Gaussian smearing of 0.2 eV. Each energy had a search for lower electronic states. rev-vdW-DF2's also tested for a magnet, and the other methods have spin only where it found one. Wavenumbers are with the slab held still, so by the reduced mass the stretch of a bond to one of its atoms is too low, by up to about half where that atom is much the lighter. Reactants and products are each at their lowest found, and apart, from runs that aren't among those timed here. For a metal complex that any cycle doses, a whole silane, H2, O2, O3 and N2O, that is only among the forms in which it lands from the gas. Free molecules and solids were relaxed in rev-vdW-DF2 too, in cells and meshes of their own, and each method has one cutoff for them and the slab. Atoms count as bonded within 1.22 times the sum of their covalent radii plus 0.1 Å, and hollows of different stacking aren't told apart.", "search": "The learned potential PET-MAD began 32 scans, and refined the lowest, which it also tried at 24 other places. Another learned potential climbed from 32 copies of the lowest tops. DFT tried 2 of the lowest paths, and a lower one may exist. Moves between sites and conformers are taken to be faster than the step. One calculator jumped between all these structures, which is the likely cause of any warning on its trajectory's energy.", "known_errors": ["Against 15 barriers of small molecules on Ru, Rh, Ir and NiAl, derived from measurements (three are those of functionals that match molecular beams, one of them RPBE), the mean absolute error was 0.41 eV (46% of the mean size) in rev-vdW-DF2, 0.50 (55%) in r²SCAN+rVV10, 0.35 (39%) in optB88-vdW and 0.16 (18%) in RPBE. On average rev-vdW-DF2 put the 7 from the gas 0.56 eV (77%) too low, the 5 splittings on the surface 0.29 eV (31%) too low and the 3 recombinations 0.28 eV (22%) too high. In rev-vdW-DF2, 29 differences between them of over 0.2 eV (0.87 on average) were 58% off, and 86% had the right sign. So rev-vdW-DF2 missed our pass mark (0.2 eV and 25%, with differences under 50% off and 85% right in sign). RPBE met it. Trends between faces are barely tested. No measured case had a halogen, a precursor or a large ligand, or was on Mo or a silicide.", "In all 26 whole reactions that were checked against tabulated enthalpies (of metal halides, carbonyls and RuO₄), all four methods put the way from the gaseous precursor to the film too far uphill, by a mean 1.6 to 1.9 eV a molecule (47% to 57% of the mean size). Their spread doesn't show this error, and how it's shared among the steps is unknown.", "A random 162 steps were searched again on PET-MAD alone, about three times as hard and from another seed. In rev-vdW-DF2 its top was over 0.1 eV lower (about 14% of a typical barrier) in 24, and that much higher in 11. Only 10 of the lower ones were converged saddles that lead to the products, and those were at most 0.5 eV lower.", "As a test of the program alone, VASP made r²SCAN+rVV10 single points on the same structures for 1099 steps of smaller fragments without spin. Its barriers differed from our DFT code's by a mean 0.004 eV (0.6% of their mean size), and by at most 0.03."], "outcome": "The top is a saddle that was converged on DFT's forces, with a negative curvature along its mode. DFT relaxations from its two sides gave the structures before and after it. Those could stop at 0.05 eV/Å, so either may be a shelf and no true minimum.", "top_above_the_reactants_eV": {"rev-vdW-DF2": 0.18, "r²SCAN+rVV10": 0.18, "optB88-vdW": 0.18, "RPBE": 0.02, "range": "0.16 eV, 114% of their mean size (0.00 eV without RPBE)"}, "top_above_the_free_molecule_eV": {"rev-vdW-DF2": -3.51, "r²SCAN+rVV10": -3.7, "optB88-vdW": -3.6, "RPBE": -1.89, "range": "1.81 eV, 57% of their mean size (0.19 eV without RPBE)", "signs": "agree"}, "reaction_energy_eV": {"rev-vdW-DF2": -1.24, "r²SCAN+rVV10": -1.31, "optB88-vdW": -1.22, "RPBE": -1.4, "range": "0.18 eV, 14% of their mean size (0.09 eV without RPBE)", "signs": "agree"}, "rates": {"about": "By transition-state theory, at kT/h over the highest in free energy of the top and the two sides, with no tunnelling, diffusion or count of equivalent paths. Where two fragments meet, a constant is per site, and is to be multiplied by both coverages. The adsorbate's atoms vibrate harmonically on a rigid slab, with imaginary modes and those under 50 cm⁻¹ raised to that, which understates the entropy of what is loosely bound.", "°C": [200, 300, 400], "forward": {"rev-vdW-DF2_zero_point_change_to_the_top_eV": 0.05, "rev-vdW-DF2_prefactor_over_the_top_at_300_°C_per_s": "9.0e+12", "log10_rate_constant_per_s": {"rev-vdW-DF2": [10.4, 10.9, 11.2], "r²SCAN+rVV10": [10.4, 10.9, 11.2], "optB88-vdW": [10.5, 10.9, 11.2], "RPBE": [12.1, 12.3, 12.4], "range": [1.7, 1.4, 1.2], "range_without_RPBE": [0.1, 0.0, 0.0]}}, "backward": {"rev-vdW-DF2_zero_point_change_to_the_top_eV": -0.03, "rev-vdW-DF2_prefactor_over_the_top_at_300_°C_per_s": "1.2e+13", "log10_rate_constant_per_s": {"rev-vdW-DF2": [-1.8, 0.8, 2.7], "r²SCAN+rVV10": [-2.5, 0.2, 2.2], "optB88-vdW": [-1.7, 1.0, 2.8], "RPBE": [-1.9, 0.7, 2.6], "range": [0.8, 0.8, 0.6], "range_without_RPBE": [0.8, 0.8, 0.6]}}, "from_the_gas": {"about": "Of an ideal gas that is trapped at every collision, and then either leaves or takes this step, on 15 sites a nm².", "collisions_per_site_and_s_at_10_Pa": [6300.0, 5700.0, 5300.0], "log10_chance_per_collision": {"rev-vdW-DF2": [0.0, 0.0, 0.0], "r²SCAN+rVV10": [0.0, 0.0, 0.0], "optB88-vdW": [0.0, 0.0, 0.0], "RPBE": [0.0, 0.0, 0.0], "range": [0.0, 0.0, 0.0], "range_without_RPBE": [0.0, 0.0, 0.0]}}}, "in_rev-vdW-DF2": {"apart": {"Ni(CH2CHCH2)(Cp)*": "Ni to 4 Al and 1 Ni; C to 1 Al (×6)", "Ni(CH2CHCH2)*": "Ni to 4 Al and 1 Ni; C to 1 Al (×2)", "(Cp)*": "C to 1 Al (×5)"}, "along_the_path": {"before": {"eV_against_the_top_on_the_structures_mesh": -0.18, "parting_Ni1–C12_Å": 2.2, "bonded": "Ni to 4 Al and 1 Ni; C to 1 Al (×5)"}, "top": {"eV_against_the_top_on_the_structures_mesh": 0.0, "parting_Ni1–C12_Å": 2.69, "bonded": "Ni to 4 Al and 1 Ni; C to 1 Al (×4)"}, "after": {"eV_against_the_top_on_the_structures_mesh": -0.43, "parting_Ni1–C12_Å": 4.11, "bonded": "Ni to 4 Al and 1 Ni; C to 1 Al (×4)"}}, "at_the_top": {"bonds_to_the_slab_Å": {"Ni1–Al(s)": [2.36, 2.39, 2.4, 2.4], "Ni1–Ni(s)": [2.64], "C2–Al(s)": [2.43], "C7–Al(s)": [2.25], "C14–Al(s)": [2.08], "C16–Al(s)": [2.11]}, "own_bonds_Å": {"Ni1–C2": 2.14, "Ni1–C5": 1.94, "C2–C5": 1.43, "Ni1–C7": 2.25, "C5–C7": 1.45, "C10–C12": 1.45, "C12–C14": 1.51, "C14–C16": 1.54, "C10–C18": 1.37, "C16–C18": 1.46}, "bader_charge_e": -3.21, "bader_charges_e": {"Ni1": -1.11, "C2": -0.35, "C5": -0.1, "C7": -0.47, "C10": -0.06, "C12": -0.17, "C14": -0.56, "C16": -0.52, "C18": -0.06}, "work_function_eV": {"clean": 4.22, "with_it": 3.72}, "d_band_centre_of_the_bonded_atoms_when_clean_eV": -1.98, "largest_move_of_a_slab_atom_Å": 0.17, "wavenumbers_cm-1": "133i 94 106 114 129 147 165 175 177 182 215 308 317 336 413 530 540 543 651 675 732 753 772 795 807 829 858 871 872 891 943 949 962 971 1016 1025 1093 1138 1152 1184 1205 1267 1345 1354 1393 1418 1460 2825 2863 2875 2956 3035 3050 3062 3067 3084 3126", "structure_Å": "Ni1 0.00 0.00 1.22; C2 0.44 -1.69 2.45; H3 -0.39 -2.20 2.95; H4 1.27 -2.39 2.20; C5 0.84 -0.40 2.92; H6 0.33 0.07 3.77; C7 1.96 0.27 2.29; H8 2.23 1.25 2.71; H9 2.84 -0.38 2.13; C10 -2.25 0.58 3.03; H11 -1.73 -0.22 3.56; C12 -1.63 1.75 2.45; H13 -0.73 2.18 2.88; C14 -2.74 2.66 1.99; H15 -2.80 3.51 2.70; C16 -3.99 1.77 2.05; H17 -4.93 2.28 2.32; C18 -3.61 0.60 2.83; H19 -4.30 -0.18 3.15; Ni(s) 0.08 -0.06 -1.42; Al(s) 0.36 -2.05 0.05; Al(s) -0.43 1.95 -0.03; Al(s) 2.05 0.43 0.05; Al(s) -1.97 -0.40 -0.08; Al(s) -2.77 3.53 0.10; Al(s) -4.40 1.17 0.06"}}, "run_times": ["a search for a fragment's poses with the learned potential PET-MAD (103 atoms): 1,336 s on 16 vCPUs (AMD EPYC).", "a search for a step's saddles with the learned potential PET-MAD (103 atoms): 1,592 s on 16 vCPUs (Intel Xeon).", "rev-vdW-DF2 search for a saddle and its ends in our DFT code, with the learned potential PET-MAD choosing the steps, 3 runs (103 atoms): 293 to 846 s each on 16 vCPUs (AMD EPYC, Intel Xeon).", "rev-vdW-DF2 relaxation of a slab in our DFT code (84 atoms): 53 s on 16 vCPUs (Intel Xeon).", "rev-vdW-DF2 single point on a slab in our DFT code, with a search for lower electronic states, 3 runs (84 to 103 atoms): 25 to 516 s each on 16 vCPUs (AMD EPYC, Intel Xeon).", "r²SCAN+rVV10 single point on a slab in our DFT code, with a search for lower electronic states, 2 runs (84 to 103 atoms): 135 to 214 s each on 16 vCPUs (AMD EPYC, Intel Xeon).", "optB88-vdW single point on a slab in our DFT code, with a search for lower electronic states, 2 runs (84 to 103 atoms): 37 s each on 16 vCPUs (AMD EPYC).", "RPBE single point on a slab in our DFT code, with a search for lower electronic states, 2 runs (84 to 103 atoms): 33 to 58 s each on 16 vCPUs (AMD EPYC, Intel Xeon).", "searches for saddles and their ends with a learned potential, and not DFT (103 atoms): 22 s on one shared H100.", "rev-vdW-DF2 force constants of an adsorbate by finite differences in our DFT code, 4 runs (103 atoms): 528 to 1,127 s each on 16 vCPUs (AMD EPYC, Intel Xeon)."]}